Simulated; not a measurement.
{"formula": "AcMn3Cr4O12", "space_group": "Im-3", "property": "electric field gradients and quadrupole couplings", "method": {"name": "r²SCAN+U (U = 1.7 eV on Mn and 1 eV on Cr)", "program": "dft", "known_error": "In our tests on 74 crystals, none a known magnet or with a U, 83 quadrupole couplings lay typically 10% from the measured ones, but small ones can be far off, and in four salts with nearly degenerate d orbitals Fe's Mössbauer splittings were mostly 1.6 to 3 times too large."}, "notes": ["The gradients are for atoms at rest. Vzz is the tensor's principal value of largest size. A coupling is the size of eQVzz/h, for the isotope's tabulated quadrupole moment Q (Stone, IAEA, INDC(NDS)-0833, 2021).", "The gradients are those of the magnetic state, whose order, uneven filling of the orbitals or slight distortion can give a site a gradient or an asymmetry that the structure's symmetry forbids. Where it makes a site's atoms differ, the largest is given. An NQR line leaves out the hyperfine field of that order, which would split it.", "The values leave out spin–orbit coupling.", "The remaining notes are on the crystal's structure and ground state.", "In our tests on oxides, the gap in r²SCAN with a U missed measured ones by 0.5 eV on average, and was about as often too wide as too narrow.", "r²SCAN+U can choose the wrong magnetic order, or give one to a crystal that really has none."], "caution": "The crystal's structure or ground state is in some doubt; see the notes after the results.", "values": {"sites": {"Mn": {"Vzz_1e21_V_per_m2": 9.06, "asymmetry": 0.18, "Vzz_axis": "along ⟨100⟩", "isotope": "55Mn", "quadrupole_coupling_size_MHz": 72.3, "highest_NQR_line_MHz": 21.5}, "Cr": {"Vzz_1e21_V_per_m2": 0.125, "asymmetry": 0.0, "isotope": "53Cr", "quadrupole_coupling_size_MHz": 0.454, "highest_NQR_line_MHz": 0.227}, "Ac": {"Vzz_1e21_V_per_m2": 0.0}, "O": {"Vzz_1e21_V_per_m2": -6.07, "asymmetry": 0.11, "isotope": "17O", "quadrupole_coupling_size_MHz": 3.76, "highest_NQR_line_MHz": 1.12}}}, "structure": {"cell": {"a": 7.448}, "sites": [["Mn", "6b", 0, 0.5, 0.5], ["Cr", "8c", 0.25, 0.25, 0.25], ["Ac", "2a", 0, 0, 0], ["O", "24g", 0, 0.1787, 0.3122]], "relaxed_in": "r²SCAN+U (U = 1.7 eV on Mn and 1 eV on Cr)", "starting_structure": "a calculated one from the Alexandria database"}, "ground_state": {"method": "r²SCAN+U", "program": "dft", "energy_above_hull_meV_per_atom": 0, "magnetic_order": "antiferromagnetic"}, "notes_on_the_results": {"notes": ["By Löwdin's projections, Mn's d orbitals hold 5.03 electrons, and dxy + dx²−y² − (dxz + dyz)/2 − dz² is −0.24, with z along the axis of Vzz. These counts move charge from anions to cations, so they compare only between sites with like neighbours, and to about 0.03 electron. A positive imbalance makes Vzz more positive, but uneven p orbitals, which aren't counted, often outweigh it.", "The remaining notes are on the crystal's structure and ground state.", "The electrons with a U may settle in several states, and this is the lowest that a search found in this cell."]}, "run_times": {"this_property": ["r²SCAN+U single point with electric field gradients (40 atoms, 108 k-points, spin-polarised): 63 s on 16 vCPUs (Intel Xeon).", "r²SCAN+U single point (40 atoms, 108 k-points, spin-polarised): 65 s on 16 vCPUs (Intel Xeon).", "Together these used 34 vCPU-minutes."]}}